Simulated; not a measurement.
{"formula": "Sc2Ge0.7Si1.3O7", "space_group": "C2/m", "property": "random alloy", "of": {"alloy": "Sc2(Ge1-xSix)2O7", "x": 0.65}, "method": {"name": "r²SCAN on a special quasirandom cell of 110 atoms, at 0 K and without the entropy of mixing; the gap is HSE06's without spin–orbit coupling, self-consistent on one k-point, plus what a dense mesh adds in the end members, and with degenerate band edges averaged", "program": "The DFT code, and icet 4.0 for the arrangement", "known_error": "In our tests on 19 crystals other than halides to which it gave over 6 eV, HSE06 missed the measured gap, mostly an edge of absorption, by 0.65 eV on average, and was usually too narrow; in 15 alloys, mostly of tetrahedral semiconductors, its bowing was 0.2 eV off on average."}, "notes": ["In our tests two codes' mixing energies differed by up to 1.3 meV per atom, which here would be 0.03 eV in the interaction parameter.", "The distances are means over each shared site's 4 nearest atoms.", "Coordinates of k are in the reciprocal axes of the conventional cell."], "structure": {"cell": {"a": 6.53, "b": 8.568, "c": 4.769, "beta": 102.77}, "sites": [["Sc", "4g", 0, 0.3094, 0], [{"Ge": 0.35, "Si": 0.65}, "4i", 0.2281, 0, 0.4068], ["O", "2c", 0, 0, 0.5], ["O", "4i", 0.3996, 0, 0.724], ["O", "8j", 0.2368, 0.1608, 0.2106]], "relaxed_in": "r²SCAN", "starting_structure": "one between the relaxed Sc2Ge2O7 and Sc2Si2O7, both begun in the structure of Sc2Ge2O7, which is a calculated one from the Open Quantum Materials Database"}, "values": {"band_gap_eV": 6.42, "band_gap_with_spin_orbit_eV": 6.42, "gap_type": "indirect", "valence_top_at": "Γ", "conduction_bottom_at": "zone-boundary point k = (0, 1, 0)", "least_direct_gap_eV": 6.61, "bowing_at_this_x_eV": 0.07, "end_members_gaps_in_this_structure_eV": {"Sc2Ge2O7": 6.34, "Sc2Si2O7": 6.39}, "mixing_energy_meV_per_atom": 3.8, "interaction_parameter_eV_per_shared_site": 0.093, "formation_energy_eV_per_atom": -3.199, "density_g_per_cm3": 3.69, "volume_Å3_per_atom": 11.83, "volume_above_vegards_law_percent": -0.1, "mean_nearest_neighbour_distances_Å": {"Ge–O": 1.74, "Si–O": 1.63}}, "ground_state": {"method": "r²SCAN", "program": "dft", "energy_above_hull_meV_per_atom": 8}, "notes_on_the_results": {"notes": ["The bowing is of the gap from Γ to zone-boundary point k = (0, 1, 0), which is 6.53 eV in Sc2Ge2O7 and 6.39 in Sc2Si2O7.", "Among measured and predicted phases the hull is of Sc2Si2O7 (C2/m) and Sc2Ge2O7 (Fd-3m), and lies 4 meV per atom below the end members in this structure, from which the mixing energy is taken.", "The structure is the supercell's average, in Sc2Ge2O7's symmetry, and the atoms lie up to 0.38 Å from its sites. A learned potential took the relaxation's first steps, and DFT finished it.", "The formation energy is relative to hcp Sc (ferromagnetic in r²SCAN, unlike the real metal; the moments lower that metal by about 40 meV per Sc atom), diamond Ge, diamond Si and O₂ molecules."]}, "run_times": {"this_property": ["r²SCAN single point, 2 runs (11 atoms): 6 s (80 k-points, spin-polarised) and 10 s (270 k-points) on 4 vCPUs (AMD EPYC).", "r²SCAN relaxation (11 atoms, 80 k-points, 4 steps): 6 s on 4 vCPUs (AMD EPYC).", "r²SCAN single point with band energies (11 atoms, 80 k-points, bands at 147 k-points): 7 s on 16 vCPUs (AMD EPYC).", "r²SCAN single point with band energies (11 atoms, 80 k-points, bands at 31 k-points): 7 s on 4 vCPUs (AMD EPYC).", "The learned potential PET-MAD, first guess at the structure, which DFT may not use (11 atoms): 13 s on 4 vCPUs (AMD EPYC).", "r²SCAN single point, 4 runs (11 atoms): from 9 s (80 k-points) to 17 s (324 k-points) on 4 vCPUs, summing to 52 s.", "r²SCAN relaxation (11 atoms, 80 k-points, 4 steps): 13 s on 4 vCPUs (Intel Xeon).", "r²SCAN relaxation (110 atoms, 2×2×2 k-mesh, 5 steps): 75 s on 16 vCPUs (Intel Xeon).", "r²SCAN single point with band energies, 2 runs: 6 s (11 atoms, 80 k-points, bands at 145 k-points) and 16 s (110 atoms, 1 k-point, bands at 6 k-points) on 16 vCPUs.", "r²SCAN single point with band energies, 3 runs (11 atoms): from 6 s (10 k-points, bands at 5 k-points) to 7 s (80 k-points, bands at 11 k-points) on 4 vCPUs (Intel Xeon), summing to 19 s.", "The learned potential PET-MAD, relaxations of the shaken end members, with the choice of their supercell (110 atoms): 62 s on 4 vCPUs (AMD EPYC).", "HSE06 single point with band energies, 4 runs (11 atoms, bands at 5 k-points): from 8 s (48 k-points) to 22 s (10 k-points) on 16 vCPUs, summing to 46 s.", "icet and the learned potential PET-MAD, search for a special quasirandom structure, and its relaxation to start DFT from (110 atoms): 65 s on 4 vCPUs (AMD EPYC).", "r²SCAN+SOC single point with band energies, 2 runs (11 atoms, 10 k-points, bands at 5 k-points): 12 to 14 s each on 4 vCPUs (Intel Xeon).", "HSE06 single point with unfolded bands (110 atoms, 1 k-point, bands at 5 k-points): 17 min on 16 vCPUs (AMD EPYC).", "Together these used 5.6 vCPU-hours.", "Its runs, timed or not, include those on its pure end members."]}}